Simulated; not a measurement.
{"formula": "YMgZn17", "space_group": "R3m", "property": "orbital make-up of the electronic states", "method": {"name": "r²SCAN, with Löwdin's projections of the states", "program": "our DFT code", "known_error": "In our tests on 61 crystals, our DFT code and VASP agreed within 0.05 eV on a centre and 1 point on a share nine times in ten, but another choice of orbitals often changes a share by 10 to 60% of itself, and typically moves a centre by 0.1 eV, or by 0.3 for an early metal's d and 0.7 for a metal's p."}, "notes": ["Our DFT code projects the states on free atoms' orbitals, made orthogonal by Löwdin's method, and our own script averages over energy, so counts and shares are approximate.", "A shell's centre is the mean energy of the middle 80% of its filled states, over all its element's atoms, and its marks are the means around their 10% and 90% points. Its count includes its share of the bonds, so a formally empty shell has one too.", "In our tests against measurement (in arXiv:1505.05245 and arXiv:2007.11150), r²SCAN put the d states of Zn and Cd 1.6 to 3.2 eV too high.", "Energies are from the Fermi level, and states are counted down to −17 eV. A shell may have gaps between its marks, so its centre is a mean and needn't be a level. Weight in a distant band can pull a mark far out, and the centre too.", "Densities of states are of both spins, and are converged to about 5%, except beside narrow peaks and in dips. Those at the Fermi level are averaged over about 0.1 eV, so beside a steep edge they take in its tail.", "The d shell of Y is wide enough to take in part of the neighbours' states, so its weight in the filled states and at the Fermi level can be too high."], "caution": "Some of these results are doubtful; see the notes after them.", "structure": {"cell": {"a": 8.815, "c": 13.008}, "sites": [["Y", "3a", 0, 0, -0.0001], ["Mg", "3a", 0, 0, 0.297], ["Zn", "3a", 0, 0, 0.5591], ["Zn", "3a", 0, 0, 0.7611], ["Zn", "9b", 0.1641, 0.8359, 0.1486], ["Zn", "9b", 0.1699, 0.8301, 0.5001], ["Zn", "9b", 0.1704, 0.8296, 0.8414], ["Zn", "18c", 0.0345, 0.3628, 0.33]], "relaxed_in": "r²SCAN", "starting_structure": "a calculated one from the Alexandria database"}, "values": {"filled_shells": {"Y 4d": {"electrons_per_atom": 3.2, "centre_eV": -2.16, "lower_mark_eV": -6.8, "upper_mark_eV": -0.4}, "Zn 3d": {"electrons_per_atom": 10.0, "centre_eV": -7.92, "lower_mark_eV": -8.7, "upper_mark_eV": -7.3}}, "states_at_the_fermi_level_per_eV_per_atom": 0.22, "mean_states_per_eV_per_atom_in_ranges_from_the_fermi_level": {"−1.5 to 0 eV": 0.28, "−0.3 to 0 eV": 0.22, "0 to 0.3 eV": 0.25, "0 to 1.5 eV": 0.23}, "shares_at_the_fermi_level_percent": {"Y 4d": 15, "Zn 3d": 2, "the rest": 82}, "states_at_the_fermi_level_per_eV_per_atom_of_its_element": {"Y 4d": 0.64, "Zn 3d": 0.006}}, "ground_state": {"method": "r²SCAN", "program": "our DFT code", "energy_above_hull_meV_per_atom": 22, "magnetic_order": "none"}, "notes_on_the_results": {"notes": ["Within 1.5 eV of the Fermi level the density of states, per eV and atom and averaged over about 0.1 eV, is highest (0.34) at −0.40 eV. Within 1.5 eV of the Fermi level it is lowest (0.18) at +0.40 eV.", "The rest of the states lies in shells that aren't named, such as most elements' outer s, or in no orbital, as between the atoms. At the Fermi level it is so large that the named shells are a poor description. Most metals' empty p shells aren't projected on, so their neighbours' counts and shares take in part of that weight."]}, "run_times": {"this_property": ["Our DFT code, r²SCAN single point with density of states (19 atoms, 6×6×6 k-mesh, 10×10×10 k-mesh for the density of states): 76 s on 16 vCPUs (AMD EPYC)."]}}